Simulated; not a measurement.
{"formula": "La3CSe2", "space_group": "Fddd", "property": "orbital make-up of the electronic states", "method": {"name": "r²SCAN+rVV10, with Löwdin's projections of the states", "program": "our DFT code", "known_error": "In our tests on 61 crystals, our DFT code and VASP agreed within 0.05 eV on a centre and 1 point on a share nine times in ten, but another choice of orbitals often changes a share by 10 to 60% of itself, and typically moves a centre by 0.1 eV, or by 0.3 for an early metal's d and 0.7 for a metal's p."}, "notes": ["Our DFT code projects the states on free atoms' orbitals, made orthogonal by Löwdin's method, and our own script averages over energy, so counts and shares are approximate.", "A shell's centre is the mean energy of the middle 80% of its filled states, over all its element's atoms, and its marks are the means around their 10% and 90% points. Its count includes its share of the bonds, so a formally empty shell has one too.", "Energies are from the Fermi level, and states are counted down to −12 eV, or −17 for La 5d, C 2p and Se 4p. A shell may have gaps between its marks, so its centre is a mean and needn't be a level. Weight in a distant band can pull a mark far out, and the centre too.", "Densities of states are of both spins, and are converged to about 5%, except beside narrow peaks and in dips. Those at the Fermi level are averaged over about 0.1 eV, so beside a steep edge they take in its tail.", "The rest of the states lies in shells that aren't named, such as most elements' outer s, or in no orbital, as between the atoms. Most metals' empty p shells aren't projected on, so their neighbours' counts and shares take in part of that weight.", "The d shell of La is wide enough to take in part of the neighbours' states, so its weight in the filled states and at the Fermi level can be too high.", "The f shell of La is empty in the free atom, so its count is mixed in from other states, and its weight in the filled states and at the Fermi level depends much on the projection.", "These states are calculated without spin–orbit coupling, which would split Se 4p."], "structure": {"origin_choice": 2, "cell": {"a": 8.446, "b": 11.831, "c": 24.707}, "sites": [["La", "16e", 0.3385, 0.125, 0.125], ["La", "32h", 0.1088, 0.3593, 0.2153], ["C", "16g", 0.125, 0.125, 0.0406], ["Se", "16g", 0.125, 0.125, 0.3784], ["Se", "16g", 0.125, 0.125, 0.5457]], "relaxed_in": "r²SCAN+rVV10", "starting_structure": "a calculated one from the Alexandria database"}, "values": {"filled_shells": {"La 5d": {"electrons_per_atom": 1.9, "centre_eV": null, "lower_mark_eV": null, "upper_mark_eV": -0.6}, "La 4f": {"electrons_per_atom": 0.2, "centre_eV": -2.28, "lower_mark_eV": -4.8, "upper_mark_eV": -0.5}, "C 2p": {"electrons_per_atom": 3.2, "centre_eV": -1.51, "lower_mark_eV": -2.0, "upper_mark_eV": -1.1}, "Se 4p": {"electrons_per_atom": 4.5, "centre_eV": -3.96, "lower_mark_eV": -4.8, "upper_mark_eV": -3.1}}, "states_at_the_fermi_level_per_eV_per_atom": 0.32, "mean_states_per_eV_per_atom_in_ranges_from_the_fermi_level": {"−1.5 to 0 eV": 0.44, "−0.3 to 0 eV": 0.28, "0 to 0.3 eV": 0.38, "0 to 1.5 eV": 0.56}, "shares_at_the_fermi_level_percent": {"La 5d": 77, "La 4f": 10, "Se 4p": 5, "C 2p": 5, "the rest": 4}, "states_at_the_fermi_level_per_eV_per_atom_of_its_element": {"La 5d": 0.49, "La 4f": 0.063, "C 2p": 0.09, "Se 4p": 0.046}}, "ground_state": {"method": "r²SCAN+rVV10", "program": "our DFT code", "energy_above_hull_meV_per_atom": 5, "magnetic_order": "none"}, "notes_on_the_results": {"notes": ["Part of La 5d lies far down, among the s bands, which pull its lower mark down to −9.0 eV, and can pull its centre too, which comes out at −3.01 eV, so neither is given as a value.", "Within 1.5 eV of the Fermi level the density of states, per eV and atom and averaged over about 0.1 eV, is highest (1.37) at −1.35 eV. It stays above half of that from −1.88 to −1.18 eV, which reaches beyond those 1.5 eV. Within 1.5 eV of the Fermi level it is lowest (0.060) at −0.90 eV."]}, "run_times": {"this_property": ["Our DFT code, r²SCAN+rVV10 single point with density of states (24 atoms, 6×6×6 k-mesh, 10×10×10 k-mesh for the density of states): 6.1 min on 16 vCPUs (Intel Xeon)."]}}